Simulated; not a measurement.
{"formula": "CeSiI", "space_group": "P-3m1", "property": "one free layer's structure and bands, and the energy to peel it off the crystal", "method": {"name": "r²SCAN+rVV10", "program": "dft", "known_error": "Layers with moments or a Hubbard U are all but untested against measurement, and in our tests of r²SCAN+rVV10 on others its exfoliation energies lay within the wide scatter of measurements for three crystals and 35% under the one measurement for a fourth, and of gapless layers only graphene has been compared, whose work function it put 0.3 eV too low."}, "notes": ["The layer's values leave out spin–orbit coupling.", "The free layer keeps the order of spins that it has within the crystal, though the crystal as a whole is antiferromagnetic, and no other was tried.", "Without a Hubbard U, r²SCAN can turn an insulating oxide or halide with moments into a metal, so the real layer may have a gap.", "With f moments and little or no gap, the free layer can settle with other f orbitals filled than the crystal has, which isn't checked directly, and which probably made an exfoliation energy about 75% too large in one test.", "The shortest contact between the crystal's layers is I–I.", "The layer was relaxed with about 14 Å of vacuum between its images, keeping its symmetry, and wasn't tested for distortions or unstable vibrations. Its cell is converged to about 0.3% by its stress, with any steps made between relaxations in fixed cells.", "The space group and the ground state are the bulk crystal's, as are the sizes of the errors in the later notes, though their warnings about the method hold for the layer too.", "The remaining notes are on the crystal's structure and ground state.", "r²SCAN leaves the 4f electron of trivalent Ce at the Fermi level, which can make an insulator a metal. A partly filled 4f shell has several states in r²SCAN, and a calculation can end in one that is up to 0.1 eV per atom above the lowest.", "Without a U, r²SCAN+rVV10 can turn an insulating oxide or halide with moments into a metal.", "r²SCAN+rVV10 can give a metal moments that are too large, or that the real one lacks, and can choose the wrong order."], "caution": "The crystal's structure or ground state is in some doubt; see the notes after the results.", "structure": {"free_layer": {"layer_group_in_its_standard_setting": "p-3m1", "cell": {"a": 4.165, "b": 4.165, "gamma": 120.0}, "columns": ["element", "x", "y", "height_Å", "moment_within_its_sphere_μB"], "atoms": [["Ce", 0.0, 0.0, -2.006, 0.93], ["Ce", 0.0, 0.0, 2.006, 0.93], ["Si", 0.6667, 0.3333, -0.074, -0.01], ["Si", 0.3333, 0.6667, 0.074, -0.01], ["I", 0.3333, 0.6667, -4.168, -0.01], ["I", 0.6667, 0.3333, 4.168, -0.01]], "relaxed_in": "r²SCAN+rVV10"}, "bulk_crystal": {"cell": {"a": 4.156, "c": 11.76}, "sites": [["Ce", "2c", 0, 0, 0.1706], ["Si", "2d", "1/3", "2/3", 0.006], ["I", "2d", "1/3", "2/3", 0.6456]], "relaxed_in": "r²SCAN+rVV10", "starting_structure": "a calculated one from the Materials Project"}}, "values": {"exfoliation_energy_meV_per_Å2": 15.1, "exfoliation_energy_meV_per_atom": 38, "layer_band_gap_eV": 0.0, "layer_states_at_fermi_level_per_eV_per_atom": 1.74, "layer_work_function_eV": 4.4, "layer_magnetic_order": "ferromagnetic", "layer_net_moment_μB_per_formula_unit": 1.04, "layer_thickness_between_outermost_nuclei_Å": 8.34, "layer_strain_when_freed_percent": 0.2, "layer_spacing_in_the_crystal_Å": 11.76, "shortest_contact_between_layers_Å": 4.18}, "ground_state": {"method": "r²SCAN+rVV10", "program": "dft", "energy_above_hull_meV_per_atom": 0, "magnetic_order": "antiferromagnetic", "kind_of_order_is_decided_in_this_method": false}, "notes_on_the_results": {"notes": ["The remaining notes are on the crystal's structure and ground state.", "The magnetic order is undecided, since the states that were compared may fill their orbitals differently."]}, "run_times": {"this_property": ["r²SCAN+rVV10 single point, 4 runs (12 atoms, spin-polarised): from 12 min (104 k-points, cell with vacuum) to 30 min (624 k-points) on 16 vCPUs (AMD EPYC), summing to 68 min.", "r²SCAN+rVV10 single point, 2 runs (12 atoms, 624 k-points, spin-polarised): 16 to 18 min each on 32 vCPUs (AMD EPYC).", "r²SCAN+rVV10 single point (6 atoms, 169 k-points, spin-polarised, cell with vacuum): 5.1 min on 4 vCPUs (AMD EPYC).", "r²SCAN+rVV10 relaxation in a fixed cell, 3 runs (12 atoms, 104 k-points, spin-polarised, cell with vacuum): from 13 min (5 steps) to 25 min (6 steps) on 16 vCPUs (AMD EPYC), summing to 51 min.", "r²SCAN+rVV10 relaxation in a fixed cell (12 atoms, 104 k-points, spin-polarised, cell with vacuum, 4 steps): 15 min on 32 vCPUs (AMD EPYC).", "r²SCAN+rVV10 relaxation in a fixed cell, with its SCF unconverged (12 atoms, 104 k-points, spin-polarised, cell with vacuum, 3 steps): 23 min on 16 vCPUs (AMD EPYC).", "r²SCAN+rVV10 single point with band energies (6 atoms, 169 k-points, bands at 100 k-points, spin-polarised, cell with vacuum): 57 s on 16 vCPUs (AMD EPYC).", "Together these used 65 vCPU-hours."]}}